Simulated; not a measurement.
{"formula": "C10H18N2O6Zn2", "space_group": "P2_1/c", "property": "band gap", "method": {"name": "HSE06, without phonons or spin–orbit coupling, but for the values that name the coupling", "program": "dft"}, "values": {"band_gap_eV": 6.4, "gap_type": "direct", "valence_top_at": "Γ", "conduction_bottom_at": "Γ", "least_direct_gap_eV": 6.4, "band_gap_with_spin_orbit_eV": 6.4}, "structure": {"cell": {"a": 7.598, "b": 12.971, "c": 6.431, "beta": 108.49}, "sites": [["N", "4e", 0.1577, 0.0624, 0.1281], ["H", "4e", 0.0403, 0.042, 0.3776], ["H", "4e", 0.1079, 0.5749, 0.7776], ["H", "4e", 0.1891, 0.7484, 0.7326], ["H", "4e", 0.2195, 0.5652, 0.4612], ["H", "4e", 0.2322, 0.0569, 0.8393], ["H", "4e", 0.3403, 0.0923, 0.4408], ["H", "4e", 0.4006, 0.5153, 0.8065], ["H", "4e", 0.3742, 0.6139, 0.1739], ["H", "4e", 0.4887, 0.1114, 0.0507], ["Zn", "4e", 0.0645, 0.2136, 0.1007], ["C", "4e", 0.0431, 0.001, 0.2307], ["C", "4e", 0.1534, 0.0108, 0.9212], ["C", "4e", 0.3502, 0.0644, 0.2845], ["C", "4e", 0.4619, 0.2469, 0.2198], ["C", "4e", 0.4866, 0.1308, 0.2156], ["O", "4e", 0.0579, 0.7299, 0.1819], ["O", "4e", 0.3043, 0.2157, 0.7139], ["O", "4e", 0.4033, 0.6969, 0.7728]], "relaxed_in": "r²SCAN+rVV10", "starting_structure": "a measured one from the Crystallography Open Database"}, "ground_state": {"method": "r²SCAN+rVV10", "program": "dft", "energy_above_hull_meV_per_atom": 108, "band_gap_eV": 5.07, "magnetic_order": "none"}, "notes_on_the_results": {"notes": ["Spin–orbit coupling doesn't change the gap in r²SCAN on this structure, and so is taken not to change HSE06's."], "on_the_method": {"known_error": "In our tests on 19 crystals other than halides to which it gave over 6 eV, HSE06 missed the measured gap, mostly an edge of absorption, by 0.65 eV on average, and was usually too narrow."}}, "run_times": {"this_property": ["HSE06 single point with band energies (76 atoms, 12 k-points, bands at 6 k-points): 24 s on 32 vCPUs (AMD EPYC).", "r²SCAN single point, 2 runs (76 atoms): 10 s (20 k-points) and 23 s (90 k-points) on 16 vCPUs (AMD EPYC).", "r²SCAN single point with band energies, 2 runs (76 atoms, 20 k-points): 12 s (bands at 11 k-points) and 30 s (bands at 69 k-points) on 16 vCPUs (AMD EPYC).", "r²SCAN+SOC single point with band energies (76 atoms, 20 k-points, with a search for the band edges over many further k-points): 28 s on 16 vCPUs (AMD EPYC).", "Together these used 40 vCPU-minutes.", "Of these, the runs added for a study of the band edges with spin–orbit coupling (methods run: r²SCAN, r²SCAN+SOC) used 27 vCPU-minutes.", "A calculation may also rest on runs that weren't added for it."]}}